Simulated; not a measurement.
{"step": "SiCH2CHCH2* → CH2CHCH2* + Si*", "face": "CoSi(100)", "about": "Part of a network of reactions for the thermal atomic layer deposition of CoSi on itself. The slab was cut from the crystal at rev-vdW-DF2's lattice (a = 4.419 Å), and is 7.5 Å thick, with its lowest 50% of atoms held and Co and Si outermost. In rev-vdW-DF2 it had the lowest surface energy, by only 1 to 3%, of 29 endings of 6 low-index faces that aren't polar, each in its smallest cell, at chemical potentials midway between those of the film's equilibria with its two neighbouring solids. In rev-vdW-DF2's tests of this slab with Cl, CO and an adatom, a finer k-mesh than the energies' moved an energy of adsorption by up to 0.008 eV (0.5%), a wider cell (where the site was the same) by 0.005 eV (0.3%), and more held layers by 0.01 eV (0.7%), where the percentages are of those energies' mean size. The clean slab has no moment in rev-vdW-DF2, but r²SCAN+rVV10 has a magnetic state that is 20 meV an atom lower, which isn't used.", "method": "Plane-wave PAW DFT in our DFT code. rev-vdW-DF2 made the structures and vibrations, from starts that learned potentials proposed, and r²SCAN+rVV10, optB88-vdW and RPBE are single points on those structures. optB88-vdW is close kin to rev-vdW-DF2, so their agreement shows little, and RPBE has no dispersion, so it binds large fragments too weakly. A star marks what is adsorbed. Each fragment is alone in its cell on a clean face, where a film that grows is crowded and rough. Energies are electronic, with no zero-point energy unless they say so. The slab is Co48Si48, with its lowest 48 atoms held, in a cell of 1.17 nm² by 25 Å, with a dipole correction. Its k-mesh is 2×2 shifted for structures and 3×3 for energies, which are extrapolated from a Gaussian smearing of 0.2 eV. Each energy had a search for lower electronic states. rev-vdW-DF2's also tested for a magnet, and the other methods have spin only where it found one. Wavenumbers are with the slab held still, so by the reduced mass the stretch of a bond to one of its atoms is too low, by up to about half where that atom is much the lighter. Reactants and products are each at their lowest found, and apart, from runs that aren't among those timed here. Atoms count as bonded within 1.22 times the sum of their covalent radii plus 0.1 Å, and hollows of different stacking aren't told apart.", "search": "The learned potential PET-MAD began 18 scans and 40 guesses with the bonds half made, and refined the lowest, which it also tried at 24 other places. Another learned potential climbed from 32 copies of the lowest tops. DFT tried 4 of the lowest paths, and a lower one may exist. Moves between sites and conformers are taken to be faster than the step. One calculator jumped between all these structures, which is the likely cause of any warning on its trajectory's energy.", "known_errors": ["Against 15 barriers of small molecules on Ru, Rh, Ir and NiAl, derived from measurements (three are those of functionals that match molecular beams, one of them RPBE), the mean absolute error was 0.41 eV (46% of the mean size) in rev-vdW-DF2, 0.50 (55%) in r²SCAN+rVV10, 0.35 (39%) in optB88-vdW and 0.16 (18%) in RPBE. On average rev-vdW-DF2 put the 7 from the gas 0.56 eV (77%) too low, the 5 splittings on the surface 0.29 eV (31%) too low and the 3 recombinations 0.28 eV (22%) too high. In rev-vdW-DF2, 29 differences between them of over 0.2 eV (0.87 on average) were 58% off, and 86% had the right sign. So rev-vdW-DF2 missed our pass mark (0.2 eV and 25%, with differences under 50% off and 85% right in sign). RPBE met it. Trends between faces are barely tested. No measured case had a halogen, a precursor or a large ligand, or was on Mo or a silicide.", "A random 162 steps were searched again on PET-MAD alone, about three times as hard and from another seed. In rev-vdW-DF2 its top was over 0.1 eV lower (about 14% of a typical barrier) in 24, and that much higher in 11. Only 10 of the lower ones were converged saddles that lead to the products, and those were at most 0.5 eV lower.", "As a test of the program alone, VASP made r²SCAN+rVV10 single points on the same structures for 1099 steps of smaller fragments without spin. Its barriers differed from our DFT code's by a mean 0.004 eV (0.6% of their mean size), and by at most 0.03."], "outcome": "The top is a saddle that was converged on DFT's forces, with a negative curvature along its mode. DFT relaxations from its two sides gave the structures before and after it. Those could stop at 0.05 eV/Å, so either may be a shelf and no true minimum.", "top_above_the_reactants_eV": {"rev-vdW-DF2": 0.84, "r²SCAN+rVV10": 0.77, "optB88-vdW": 0.87, "RPBE": 0.86, "range": "0.10 eV, 12% of their mean size (0.10 eV without RPBE)"}, "reaction_energy_eV": {"rev-vdW-DF2": 0.04, "r²SCAN+rVV10": 0.02, "optB88-vdW": 0.01, "RPBE": 0.05, "range": "0.04 eV, of values near zero (0.03 eV without RPBE)", "signs": "too near zero to tell"}, "rates": {"about": "By transition-state theory, at kT/h over the highest in free energy of the top and the two sides, with no tunnelling, diffusion or count of equivalent paths. Where two fragments meet, a constant is per site, and is to be multiplied by both coverages. The adsorbate's atoms vibrate harmonically on a rigid slab, with imaginary modes and those under 50 cm⁻¹ raised to that, which understates the entropy of what is loosely bound.", "°C": [200, 300, 400], "forward": {"rev-vdW-DF2_zero_point_change_to_the_top_eV": -0.03, "rev-vdW-DF2_prefactor_over_the_top_at_300_°C_per_s": "2.3e+12", "log10_rate_constant_per_s": {"rev-vdW-DF2": [3.8, 5.3, 6.3], "r²SCAN+rVV10": [4.5, 5.9, 6.9], "optB88-vdW": [3.4, 5.0, 6.1], "RPBE": [3.5, 5.0, 6.1], "range": [1.1, 0.9, 0.8], "range_without_RPBE": [1.1, 0.9, 0.8]}}, "backward": {"rev-vdW-DF2_zero_point_change_to_the_top_eV": -0.02, "rev-vdW-DF2_prefactor_over_the_top_at_300_°C_per_s": "1.4e+12", "log10_rate_constant_per_s": {"rev-vdW-DF2": [3.9, 5.4, 6.4], "r²SCAN+rVV10": [4.4, 5.7, 6.7], "optB88-vdW": [3.2, 4.8, 5.9], "RPBE": [3.7, 5.2, 6.2], "range": [1.2, 0.9, 0.8], "range_without_RPBE": [1.2, 0.9, 0.8]}}}, "in_rev-vdW-DF2": {"apart": {"SiCH2CHCH2*": "C to 1 Co (×2); Si to 2 Co and 3 Si", "CH2CHCH2*": "C to 1 Si; C to 1 Co (×2)", "Si*": "Si to 3 Co and 2 Si"}, "along_the_path": {"before": {"eV_against_the_top_on_the_structures_mesh": -0.21, "parting_C6–Si9_Å": 1.91, "bonded": "C to 1 Si; C to 1 Co; Si to 3 Co and 2 Si"}, "top": {"eV_against_the_top_on_the_structures_mesh": 0.0, "parting_C6–Si9_Å": 2.23, "bonded": "C to 1 Si; C to 1 Co (×2); Si to 3 Co and 2 Si"}, "after": {"eV_against_the_top_on_the_structures_mesh": -0.16, "parting_C6–Si9_Å": 3.02, "bonded": "C to 1 Si; C to 1 Co (×2); Si to 3 Co and 2 Si"}}, "at_the_top": {"bonds_to_the_slab_Å": {"C1–Si(s)": [1.94], "C4–Co(s)": [2.07], "C6–Co(s)": [2.19], "Si9–Si(s)": [2.3, 2.38], "Si9–Co(s)": [2.44, 2.45, 2.49]}, "own_bonds_Å": {"C1–H2": 1.1, "C1–H3": 1.1, "C1–C4": 1.5, "C4–H5": 1.09, "C4–C6": 1.45, "C6–H7": 1.09, "C6–H8": 1.1, "C6–Si9": 2.23}, "bader_charge_e": -0.57, "bader_charges_e": {"C1": -0.59, "H2": 0.01, "H3": 0.03, "C4": -0.12, "H5": 0.04, "C6": -0.33, "H7": 0.05, "H8": 0.04, "Si9": 0.3}, "work_function_eV": {"clean": 4.79, "with_it": 4.29}, "d_band_centre_of_the_bonded_atoms_when_clean_eV": -1.15, "largest_move_of_a_slab_atom_Å": 0.36, "wavenumbers_cm-1": "76i 135 162 173 282 287 325 411 461 553 659 724 823 892 959 1001 1057 1105 1173 1303 1378 1400 2915 2932 3012 3024 3060", "structure_Å": "C1 0.00 0.00 1.96; H2 0.86 0.01 2.65; H3 -0.63 -0.87 2.18; C4 -0.75 1.30 1.94; H5 -1.82 1.26 2.14; C6 -0.04 2.51 2.33; H7 -0.62 3.39 2.63; H8 0.77 2.31 3.05; Si9 1.71 3.14 1.10; Si(s) 0.65 -0.10 0.14; Co(s) -0.39 2.32 0.17; Co(s) 2.11 1.53 -0.76; Si(s) 0.99 3.86 -0.95; Si(s) 3.84 3.06 0.02; Co(s) 2.60 5.15 0.01"}}, "run_times": ["a search for a fragment's poses with the learned potential PET-MAD (105 atoms): 417 s on 16 vCPUs (AMD EPYC).", "a search for a step's saddles with the learned potential PET-MAD (105 atoms): 1,294 s on 16 vCPUs (AMD EPYC).", "rev-vdW-DF2 search for a saddle and its ends in our DFT code, with the learned potential PET-MAD choosing the steps, 2 runs (105 atoms): 477 to 1,221 s each on 16 vCPUs (AMD EPYC).", "rev-vdW-DF2 relaxation of a slab in our DFT code (96 atoms): 26 s on 16 vCPUs (AMD EPYC).", "rev-vdW-DF2 single point on a slab in our DFT code, with a search for lower electronic states, 3 runs (96 to 105 atoms): 18 to 727 s each on 16 vCPUs (AMD EPYC).", "r²SCAN+rVV10 single point on a slab in our DFT code, with a search for lower electronic states, 2 runs (96 to 105 atoms): 173 to 209 s each on 16 vCPUs (AMD EPYC).", "optB88-vdW single point on a slab in our DFT code, with a search for lower electronic states, 2 runs (96 to 105 atoms): 42 to 70 s each on 16 vCPUs (AMD EPYC).", "RPBE single point on a slab in our DFT code, with a search for lower electronic states, 2 runs (96 to 105 atoms): 36 to 71 s each on 16 vCPUs (AMD EPYC).", "searches for saddles and their ends with a learned potential, and not DFT (105 atoms): 22 s on one shared H100.", "rev-vdW-DF2 force constants of an adsorbate by finite differences in our DFT code, 2 runs (105 atoms): 674 to 711 s each on 16 vCPUs (AMD EPYC)."]}